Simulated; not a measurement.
{"formula": "BaMoO4", "space_group": "I4_1/a", "property": "the gap's shift by zero-point motion and by warming, and its slope", "method": {"name": "the gap with temperature, starting from the crystal as relaxed in r²SCAN", "program": "VASP 6.6.1; our DFT code; the learned potential PET-OMAD; the learned potential PET-MAD", "settings": {"functional": "r2SCAN"}, "run_in": "r²SCAN", "by_quantity": ["band gap: r²SCAN's gap plus its shift to 300 K, by r²SCAN's harmonic phonons, and in part a learned potential's expansion of a structure that it relaxed and DFT didn't", "slope of the gap with temperature, zero-point shift of the gap: r²SCAN's harmonic phonons, and in part a learned potential's expansion of a structure that it relaxed and DFT didn't"], "in_general": "Second-order perturbation theory (Allen, Heine and Cardona, non-adiabatic) shifts the ground state's band edges by PBEsol's or r²SCAN's harmonic phonons, corrected for long polar waves. Thermal expansion comes from a learned potential, which relaxes the crystal itself, and its effect from the ground state's method. Anharmonicity, spin–orbit coupling and excitons are omitted. PBE's zero-point shifts mostly lie within 25% of measured ones (Miglio and others, 2020), and slopes are usually too gentle. A run that names no functional takes r²SCAN where the tool allows that for the crystal, and otherwise PBEsol. In our tests on 15 crystals, r²SCAN's zero-point shifts were 40% over measured ones at the median. PBEsol's shifts are ABINIT's or Quantum ESPRESSO 7.5's, with our own pseudopotentials. r²SCAN's are VASP's, from displaced supercells. Our scripts join the sums and work out α, the expansion, supercells' force constants and, outside ABINIT, the longest waves."}, "caution": "Some of these results are doubtful; see the notes after them.", "structure": {"origin_choice": 2, "cell": {"a": 5.615, "c": 12.761}, "sites": [["Ba", "4a", 0, 0.25, 0.125], ["Mo", "4b", 0, 0.25, 0.625], ["O", "16f", 0.1209, 0.0177, 0.7025]], "relaxed_in": "r²SCAN", "starting_structure": "a measured one from the Crystallography Open Database"}, "values": {"zero-point_shift_of_the_gap_with_r²SCAN's_phonons_in_meV": -684, "shift_of_the_gap_at_300_K_from_the_static_crystal's_with_r²SCAN's_phonons_in_meV": -971, "change_of_the_gap_with_temperature_near_300_K_with_r²SCAN's_phonons_in_meV/K": -1.494, "change_of_the_gap_with_temperature_near_300_K_at_a_fixed_lattice_with_r²SCAN's_phonons_in_meV/K": -1.504, "zero-point_shift_of_the_gap_at_a_fixed_lattice_with_r²SCAN's_phonons_in_meV": -682, "shift_of_the_gap_at_300_K_at_a_fixed_lattice_with_r²SCAN's_phonons_in_meV": -973, "band_gap_at_300_K_with_r²SCAN's_phonons_in_eV": 3.54, "Fröhlich_coupling_α_of_the_more_strongly_coupled_carrier_with_r²SCAN's_phonons": 7.7}, "notes_on_the_results": {"notes": ["The gap with temperature, by the non-adiabatic theory of Allen, Heine and Cardona in VASP, with r²SCAN's electrons and harmonic phonons in the ground state's own cell. Between the ground state's band edges this calculation has a gap of 4.47 eV.", "At a fixed lattice, zero-point motion moves the valence edge (at Γ) by +313 meV and the conduction edge (at Γ) by −370, and so the gap by −682. At 300 K these are +461, −512 and −973 meV.", "For comparison, the long-range field of polar phonons alone would bind a hole by 310 meV (α = 7.7, with ⟨√m⟩² = 4.3 electron masses), and an electron by 259 meV (α = 6.5, with ⟨√m⟩² = 3 electron masses). That is Fröhlich's αħω, with ε∞ = 3.4, ε₀ = 9.4 and a mean polar phonon of 40 meV. The Born charges and ε∞ are by perturbation theory in our DFT code, with r²SCAN.", "The phonons' mean energy is 42 meV. The atoms' root mean square displacements along one axis at 0 and 300 K are, in pm: O 6.6 and 12.2; Mo 3.8 and 9.0; Ba 3.8 and 9.6.", "The thermal expansion is by the quasi-harmonic approximation to first order, in the learned potential PET-OMAD, on a structure that the potential relaxed and DFT didn't. Put on the ground state's own cell, it changes the volume by +0.63% at 0 K and +1.59% at 300 K, by which temperature it has changed a by +0.29% and c by +1.01%. In r²SCAN that moves the gap by −1 and +2 meV, with a slope of +0.010 meV/K near 300 K. A second learned potential, PET-MAD, gives its own expansion, likewise of a structure that it relaxed, by which the gap in r²SCAN moves by −2 and −2 meV, with a slope of −0.001 meV/K. Such potentials' expansions are typically 10 to 20% off measurement, and they often err on which axis expands more.", "In all, the gap lies −684 meV from the static crystal's at 0 K, and −971 meV at 300 K. Near 300 K it changes by −1.494 meV/K: −1.504 by vibrations and +0.010 by expansion. With r²SCAN's static gap of 4.51 eV, that leaves 3.54 eV at 300 K.", "The phonons were calculated in one supercell, of 96 atoms and with one wave vector for its electrons, and interpolated to a mesh of 14×14×14, with a correction for longer polar waves. Halving that mesh moves the shifts at 0 and 300 K by 11 and 8 meV, and the slope by 0.01 meV/K. A hole couples so strongly that it may well trap itself, which this theory leaves out. An electron couples so strongly that it may well trap itself, which this theory leaves out. The sum's broadening, of 20 meV, makes the polar phonons' part of the slope a tenth or two too steep."], "on_the_method": {"caveats": ["A hole couples so strongly that it may well trap itself, which this theory leaves out. An electron couples so strongly that it may well trap itself, which this theory leaves out.", "A second learned potential, PET-MAD, gives its own expansion, likewise of a structure that it relaxed, by which the gap in r²SCAN moves by −2 and −2 meV, with a slope of −0.001 meV/K. Such potentials' expansions are typically 10 to 20% off measurement, and they often err on which axis expands more."]}}, "run_times": {"this_calculation": ["Our DFT code, r²SCAN single point, 8 runs (12 atoms): from 6 s (4×4×4 k-mesh) to 28 s (200 k-points) on 4 vCPUs (Intel Xeon), summing to 2.0 min.", "Our DFT code, r²SCAN DFPT permittivity and Born charges with their ground state (12 atoms, 4×4×4 k-mesh): 48 s on 16 vCPUs (Intel Xeon).", "The learned potential PET-OMAD, relaxation, and quasi-harmonic phonons in supercells (12-atom unit cell): 79 s on 4 vCPUs (AMD EPYC).", "Our DFT code, r²SCAN single point with band energies, 10 runs (12 atoms, 4×4×4 k-mesh): from 4 s (bands at 15 k-points) to 18 s (bands at 44 k-points) on 4 vCPUs (Intel Xeon), summing to 2.1 min.", "The learned potential PET-MAD, relaxation, and quasi-harmonic phonons in supercells (12-atom unit cell): 95 s on 4 vCPUs (AMD EPYC)."]}}